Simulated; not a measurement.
{"material": "amorphous SiO₂/largely crystalline HfO₂ with an oxide layer of 50% Ga and 50% In", "family": "dipole layers between amorphous silica and largely crystalline hafnia", "design": {"dopant": "Ga", "codopant": "In", "share": 50}, "added_cations_1e14_per_cm2": {"Ga": 3.63, "In": 3.63}, "method": "Learned potentials made this structure. NEP89 quenched the two films, and PET-MAD relaxed them, and then, with every mass set to 25 u, melted the middle of the stack at 5000 K, held it at 3200 K for 4.5 ps, cooled it to 1400 K in 9 ps and then to 100 K, and relaxed it. r²SCAN at 500 eV (PAW, Γ point, dipole correction) then relaxed it for up to 12 steps, towards 0.12 eV/Å. Atoms tagged 0 stayed where the potentials put them, and those tagged 2 moved as one body. The undoped stacks' and crystalline oxides' values were calculated beforehand in the DFT code, with the same PAW files. A threshold shift is the vacuum step of a blank, which is the same stack with a layer of HfO₂, less this stack's.", "check_against_measurements": "This method missed its check: for six elements, differences between mean shifts were 0.32 V off, where 0.25 was allowed and predicting no change gives 0.44. That supports a large change's direction, and not its size. The other quantities are unchecked. No measured shift was compared for Ga. No measured shift was compared for In.", "limits": "There is no silicon channel, gate metal or fixed charge, and the layer was put at the interface by hand. The potentials have no explicit long-range electrostatics. PET-MAD's energies favour large dipoles more than r²SCAN's do, so it probably exaggerates differences between layers. The slab's free faces can set its gap. The melt's height is fixed by an assumed volume for each oxide, which the added thickness mostly repeats.", "note": "This is one small glass. Its step scatters from glass to glass by 0.6 to 1.2 V, depending on the layer, so only the mean of many is a prediction. A state's shares are as the DFT code divides it among the atoms, and another division would give other shares.", "zero_of_the_shifts": "The blank only adds HfO₂ to HfO₂, which should shift nothing, yet its vacuum step lies 0.26 ± 0.05 V from that of the stack with no layer, for an unknown cause. So the zero of these shifts is unsure by about that much, and those from the blank were mostly more negative than the measured ones. This layer's mean shift is negative from the blank and positive from the stack with no layer, so the calculation doesn't show which way it moves a threshold.", "threshold_shift_of_all_cells_V": {"mean": -0.091, "standard_error": 0.069, "cells": 128, "mean_from_the_stack_with_no_layer": 0.173}, "r2SCAN": {"vacuum_step_hafnia_less_silica_eV": -2.052, "slab_gap_eV": 2.733, "highest_filled_state_shares": {"O": 0.95, "Si": 0.03, "Hf": 0.0, "Ga": 0.0, "In": 0.02}, "lowest_empty_state_shares": {"O": 0.49, "Si": 0.02, "Hf": 0.04, "Ga": 0.02, "In": 0.43}, "threshold_shift_V": 0.786, "largest_force_left_eV_per_angstrom": 0.672, "dopants": {"Ga": {"effective_coordination_number": 3.94, "oxygen_bond_angstrom": 1.859, "share_of_its_oxygens_on_Si": 0.33, "share_of_its_oxygens_on_Hf": 0.67}, "In": {"effective_coordination_number": 4.76, "oxygen_bond_angstrom": 2.113, "share_of_its_oxygens_on_Si": 0.44, "share_of_its_oxygens_on_Hf": 0.61}}, "Si_O_Si_bridges": 41, "oxygens_on_one_Si": 14, "O_O_bonds": 0}, "structure_from_the_learned_potentials": {"cell_angstrom": [10.5, 10.5, 29.0], "elements": "O O Si O O O O O O Si Si O Si Si Si O O O Si O O O Si O O O Si Si O O Si O O O Si O Si O O Si O O O O O Si O Si O Si Si O O Si Si Si O O O O O Si O O O O Si Si O O O O Hf O O Hf Hf O O Hf O O O Hf O O O O O O O O O Hf O O O Hf Hf O O Hf O Hf O O Hf O Hf O Hf O O O Hf O Hf Hf O O O O O Hf Hf O Hf Hf Hf Hf O O O O O O Hf O O O O Hf O O Ga O Ga O In O O Ga In O In O O O O O In O O Ga", "tags": "01111011100000101111101111100001011011100010001001100011011011101101010121122121111122211211222211222111122221212111122222112112111111221122222211111111111111111111", "positions_angstrom": [[4.499, 5.243, 8.199], [1.859, 2.408, 9.896], [6.627, 3.322, 11.433], [6.962, 4.43, 12.556], [6.4, 1.718, 16.303], [5.368, 9.921, 8.029], [7.927, 2.43, 11.128], [9.214, 0.445, 9.81], [10.083, 6.36, 10.684], [0.792, 3.009, 8.85], [7.914, 2.068, 6.575], [8.447, 5.785, 8.709], [2.76, 0.124, 5.835], [0.438, 2.083, 6.065], [8.688, 6.749, 10.015], [2.792, 8.955, 5.422], [0.465, 6.148, 13.226], [8.784, 8.357, 9.747], [0.8, 5.993, 11.646], [7.555, 6.571, 11.178], [7.76, 0.97, 14.021], [0.823, 3.657, 5.68], [3.598, 6.618, 11.971], [5.825, 0.952, 10.048], [8.81, 9.796, 12.063], [6.201, 10.209, 12.348], [0.536, 2.247, 13.04], [3.788, 9.513, 8.223], [1.086, 4.467, 8.131], [6.609, 2.054, 5.57], [2.963, 7.455, 6.252], [4.614, 6.265, 10.73], [4.731, 3.863, 5.945], [3.752, 0.459, 12.049], [4.711, 4.913, 9.808], [4.02, 1.155, 5.417], [2.276, 3.362, 11.146], [0.542, 9.231, 10.892], [3.656, 8.162, 12.53], [8.201, 5.135, 7.252], [9.337, 1.757, 5.822], [6.716, 5.608, 6.683], [10.385, 1.585, 11.724], [8.079, 3.522, 7.279], [2.84, 0.066, 7.454], [6.01, 0.874, 8.445], [6.112, 4.107, 10.085], [5.057, 2.26, 6.103], [9.622, 5.495, 6.481], [9.318, 1.885, 10.547], [5.214, 0.838, 11.562], [3.342, 8.028, 7.73], [1.396, 0.926, 5.375], [5.08, 5.308, 6.67], [7.81, 1.268, 15.624], [7.084, 6.036, 12.632], [7.493, 1.018, 7.766], [8.747, 0.029, 16.231], [1.126, 4.479, 11.202], [1.676, 6.366, 6.269], [3.658, 3.95, 10.591], [7.676, 10.134, 13.106], [9.838, 3.04, 9.554], [4.261, 6.503, 5.872], [3.626, 9.522, 9.782], [8.263, 6.196, 13.81], [0.707, 5.04, 6.619], [9.521, 9.554, 10.598], [0.707, 1.94, 7.647], [0.625, 1.157, 14.221], [5.08, 1.998, 7.716], [7.48, 8.834, 14.048], [9.124, 4.774, 22.086], [4.102, 10.22, 17.963], [7.375, 4.507, 17.812], [3.872, 2.187, 23.192], [7.372, 2.188, 23.194], [3.409, 5.478, 13.112], [5.621, 6.136, 23.567], [5.542, 3.502, 17.312], [2.07, 10.28, 19.819], [7.512, 7.65, 16.742], [9.17, 10.354, 19.987], [0.239, 0.832, 16.108], [0.368, 8.91, 21.81], [9.125, 3.332, 23.616], [3.872, 8.909, 21.807], [0.526, 2.31, 17.437], [5.692, 4.958, 20.038], [3.876, 6.188, 21.608], [5.035, 4.134, 15.513], [2.123, 0.144, 16.289], [7.366, 8.908, 21.809], [9.117, 10.022, 22.093], [7.37, 6.19, 21.608], [9.118, 0.888, 23.566], [3.592, 7.923, 18.742], [0.227, 6.186, 19.563], [5.62, 10.026, 22.096], [7.377, 3.659, 21.8], [2.121, 3.329, 23.61], [0.393, 0.996, 19.41], [5.719, 2.16, 19.074], [3.874, 1.18, 19.419], [9.144, 4.907, 19.942], [0.373, 6.19, 21.607], [5.625, 4.776, 22.085], [5.621, 0.891, 23.573], [0.369, 7.433, 23.196], [8.878, 2.17, 18.85], [3.871, 7.434, 23.196], [8.941, 7.355, 19.151], [9.116, 8.578, 23.621], [5.94, 7.312, 19.17], [9.278, 3.709, 17.446], [10.034, 3.411, 13.455], [7.38, 5.942, 19.408], [0.371, 2.186, 23.19], [2.12, 6.134, 23.563], [3.875, 3.658, 21.798], [2.12, 0.887, 23.563], [0.368, 0.939, 21.607], [0.894, 7.49, 18.205], [7.371, 0.935, 19.498], [7.367, 7.433, 23.197], [9.929, 7.951, 15.92], [0.854, 6.506, 16.376], [2.12, 10.021, 22.091], [8.807, 8.809, 17.687], [4.052, 6.144, 19.494], [5.495, 10.268, 20.072], [2.145, 2.309, 19.476], [2.14, 5.382, 19.941], [4.073, 4.784, 18.022], [3.878, 0.939, 21.609], [2.12, 8.577, 23.619], [2.235, 9.055, 17.675], [5.07, 9.605, 15.399], [7.368, 0.939, 21.61], [0.373, 3.659, 21.796], [5.618, 8.58, 23.625], [2.124, 4.773, 22.085], [9.121, 6.136, 23.565], [5.623, 3.334, 23.611], [3.608, 4.893, 14.776], [7.128, 9.844, 18.254], [8.288, 7.554, 15.107], [3.798, 2.27, 17.327], [2.448, 9.5, 11.347], [5.548, 2.33, 12.13], [9.73, 5.148, 15.863], [5.394, 8.987, 18.671], [5.249, 8.659, 13.699], [2.3, 7.824, 16.129], [4.186, 0.711, 16.031], [5.788, 6.742, 13.221], [0.43, 4.928, 17.97], [0.23, 10.074, 17.871], [2.127, 6.831, 11.243], [2.152, 4.893, 15.872], [2.229, 3.692, 17.804], [8.893, 2.47, 15.908], [2.093, 2.653, 12.608], [9.755, 5.037, 14.042]]}, "structure_after_r2SCAN": {"cell_angstrom": [10.5, 10.5, 29.0], "elements": "O O Si O O O O O O Si Si O Si Si Si O O O Si O O O Si O O O Si Si O O Si O O O Si O Si O O Si O O O O O Si O Si O Si Si O O Si Si Si O O O O O Si O O O O Si Si O O O O Hf O O Hf Hf O O Hf O O O Hf O O O O O O O O O Hf O O O Hf Hf O O Hf O Hf O O Hf O Hf O Hf O O O Hf O Hf Hf O O O O O Hf Hf O Hf Hf Hf Hf O O O O O O Hf O O O O Hf O O Ga O Ga O In O O Ga In O In O O O O O In O O Ga", "tags": "01111011100000101111101111100001011011100010001001100011011011101101010121122121111122211211222211222111122221212111122222112112111111221122222211111111111111111111", "positions_angstrom": [[4.499, 5.243, 8.199], [1.939, 2.48, 9.838], [6.72, 3.402, 11.448], [7.047, 4.513, 12.579], [6.973, 1.993, 16.079], [5.368, 9.921, 8.029], [7.992, 2.471, 11.175], [9.127, 0.43, 9.848], [10.087, 6.384, 10.691], [0.792, 3.009, 8.85], [7.914, 2.068, 6.575], [8.447, 5.785, 8.709], [2.76, 0.124, 5.835], [0.438, 2.083, 6.065], [8.698, 6.768, 10.002], [2.792, 8.955, 5.422], [0.71, 6.322, 13.1], [8.827, 8.36, 9.701], [0.939, 6.134, 11.498], [7.594, 6.655, 11.224], [8.169, 1.074, 13.899], [0.823, 3.657, 5.68], [3.699, 6.768, 11.727], [5.869, 0.941, 10.065], [8.864, 9.64, 12.077], [6.335, 10.308, 12.488], [0.64, 2.373, 12.824], [3.788, 9.513, 8.223], [1.086, 4.467, 8.131], [6.609, 2.054, 5.57], [2.963, 7.455, 6.252], [4.764, 6.373, 10.568], [4.731, 3.863, 5.945], [3.893, 0.485, 12.159], [4.847, 4.957, 9.76], [4.02, 1.155, 5.417], [2.406, 3.483, 11.023], [0.591, 9.298, 10.835], [3.859, 8.262, 12.344], [8.201, 5.135, 7.252], [9.337, 1.757, 5.822], [6.716, 5.608, 6.683], [10.478, 1.592, 11.588], [8.079, 3.522, 7.279], [2.84, 0.066, 7.454], [6.01, 0.874, 8.445], [6.251, 4.178, 10.083], [5.057, 2.26, 6.103], [9.622, 5.495, 6.481], [9.319, 1.887, 10.51], [5.334, 0.881, 11.606], [3.342, 8.028, 7.73], [1.396, 0.926, 5.375], [5.08, 5.308, 6.67], [8.422, 1.597, 15.427], [7.199, 6.114, 12.704], [7.493, 1.018, 7.766], [9.4, 0.425, 16.076], [1.298, 4.639, 11.031], [1.676, 6.366, 6.269], [3.826, 3.982, 10.534], [7.848, 10.148, 13.181], [9.834, 3.046, 9.528], [4.261, 6.503, 5.872], [3.551, 9.644, 9.766], [8.438, 6.314, 13.813], [0.707, 5.04, 6.619], [9.544, 9.544, 10.586], [0.707, 1.94, 7.647], [0.777, 1.251, 13.948], [5.08, 1.998, 7.716], [7.615, 8.971, 14.277], [9.853, 5.243, 21.652], [4.728, 10.723, 17.654], [8.023, 4.934, 17.405], [4.602, 2.656, 22.758], [8.102, 2.657, 22.76], [3.591, 5.592, 12.833], [6.351, 6.605, 23.133], [6.222, 3.971, 17.056], [2.804, 10.754, 19.518], [8.141, 7.668, 16.974], [9.878, 10.711, 19.473], [0.86, 1.256, 15.882], [1.098, 9.38, 21.376], [9.854, 3.801, 23.182], [4.601, 9.379, 21.374], [1.191, 2.733, 17.185], [6.452, 5.46, 19.557], [4.606, 6.657, 21.174], [5.625, 4.296, 15.167], [2.8, 0.702, 15.819], [8.096, 9.378, 21.375], [9.846, 10.492, 21.66], [8.1, 6.659, 21.174], [9.847, 1.357, 23.132], [4.446, 8.272, 17.921], [0.985, 6.673, 19.113], [6.349, 10.495, 21.663], [8.106, 4.129, 21.366], [2.851, 3.798, 23.176], [1.209, 1.392, 19.046], [6.437, 2.633, 18.743], [4.558, 1.656, 19.06], [9.84, 5.392, 19.401], [1.102, 6.659, 21.173], [6.354, 5.245, 21.651], [6.35, 1.36, 23.139], [1.098, 7.902, 22.763], [9.515, 2.602, 18.574], [4.6, 7.903, 22.762], [9.814, 7.912, 18.987], [9.846, 9.047, 23.187], [6.564, 7.902, 19.158], [9.914, 4.135, 17.283], [10.136, 3.568, 13.165], [8.092, 6.588, 18.845], [1.1, 2.656, 22.756], [2.85, 6.603, 23.129], [4.604, 4.127, 21.364], [2.85, 1.356, 23.13], [1.098, 1.408, 21.173], [1.762, 7.842, 17.634], [8.032, 1.352, 19.092], [8.096, 7.903, 22.764], [10.306, 8.255, 15.736], [1.415, 6.817, 15.856], [2.85, 10.49, 21.658], [9.597, 9.302, 17.519], [4.819, 6.641, 19.076], [6.202, 10.742, 19.652], [2.811, 2.783, 19.178], [2.888, 5.818, 19.509], [4.8, 5.292, 17.612], [4.608, 1.408, 21.175], [2.85, 9.046, 23.185], [3.076, 9.363, 16.831], [5.042, 9.696, 15.456], [8.097, 1.409, 21.176], [1.102, 4.128, 21.362], [6.347, 9.05, 23.192], [2.854, 5.242, 21.651], [9.85, 6.605, 23.131], [6.352, 3.803, 23.177], [4.311, 5.252, 14.434], [7.787, 10.198, 17.862], [8.612, 7.655, 15.175], [4.448, 2.745, 17.124], [2.469, 9.668, 11.384], [5.64, 2.398, 12.139], [10.272, 5.468, 15.593], [6.051, 9.431, 18.23], [5.259, 8.736, 13.747], [2.745, 8.205, 15.286], [4.887, 1.255, 15.737], [5.913, 6.783, 13.411], [1.108, 5.361, 17.576], [1.05, 10.383, 17.458], [2.224, 7.006, 11.041], [2.853, 5.31, 15.582], [2.916, 4.197, 17.517], [9.439, 2.839, 15.706], [2.196, 2.787, 12.467], [9.974, 5.183, 13.837]]}, "run_times": ["melt and quench of 2 cells with the learned potential PET-MAD, 64 runs (164 atoms): 2,065 to 4,685 s each on 4 vCPUs (AMD EPYC, Intel Xeon).", "r²SCAN relaxation, 128 runs (164 atoms): 97 to 764 s each on 16 vCPUs (AMD EPYC, Intel Xeon).", "HSE06 single point, 4 runs (164 atoms): 404 to 773 s each on 16 vCPUs (AMD EPYC, Intel Xeon)."]}